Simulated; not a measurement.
{"series": "dissociative adsorption, as the cover of the other sites changes (reaction: SbH₃(g) → SbH₂* + H*; crystal: Si; face: (001)-2×1; at the two atoms of one dimer (bare Si and bare Si))", "what_changes": "the cover of the other sites", "about": "These values are gathered from the members' own records, and the series may have further members that aren't given here. A pair of members is compared in the methods that have both. The methods disagree on it if two put it in opposite orders, each by more than any stated margin, and it's otherwise too close to tell if one is within that margin. Signs are counted likewise. A percentage is null where the mean size is within the margin. Agreement between methods doesn't show that they're right.", "quantities": [{"quantity": "the barrier from the lowest earlier minimum on the surface to the saddle, in eV"}, {"quantity": "the largest rise on the whole way from the reactants to the products, any desorption included, in eV"}, {"quantity": "the saddle's energy from the gas, in eV"}, {"quantity": "the adsorption energy, in eV", "methods_and_checks": [{"for": ["H"], "about": "Plane-wave PAW DFT on slabs in the DFT code, with no zero-point terms. A learned potential proposed the structures, r²SCAN+rVV10 converged them, and any other method is a single point on those. This sort of step missed our check against measurements. Against 3 measured activation energies of hydrides' and HCl's sticking on Si(001) and Ge(001), with zero-point terms added and the lowest of our mechanisms for each, r²SCAN+rVV10 was off by 0.33 eV on average (98% of their mean size), and too low in each. On the same structures the error was 0.26 eV (77%) in HSE06-D3(BJ), 0.21 eV (62%) in rev-vdW-DF2, 0.19 eV (57%) in RPBE. An apparent activation energy of sticking is only a rough measure of the saddle's energy from the gas. RPBE has no dispersion term, so can put a state that dispersion binds, as it does a large adsorbed molecule, far too high. The methods' agreement is therefore also counted without it. A value “on a cluster” is a hybrid's on the slab, corrected to the named method on a cluster that is cut from it, and so isn't independent of that hybrid's."}, {"for": ["none"], "about": "Plane-wave PAW DFT on slabs in the DFT code, with no zero-point terms. A learned potential proposed the structures, r²SCAN+rVV10 converged them, and any other method is a single point on those. This sort of step missed our check against measurements. Against 3 measured activation energies of hydrides' and HCl's sticking on Si(001) and Ge(001), with zero-point terms added and the lowest of our mechanisms for each, r²SCAN+rVV10 was off by 0.33 eV on average (98% of their mean size), and too low in each. On the same structures the error was 0.26 eV (77%) in HSE06-D3(BJ), 0.21 eV (62%) in rev-vdW-DF2, 0.19 eV (57%) in RPBE. An apparent activation energy of sticking is only a rough measure of the saddle's energy from the gas. RPBE has no dispersion term, so can put a state that dispersion binds, as it does a large adsorbed molecule, far too high. The methods' agreement is therefore also counted without it."}], "members": [{"member": "H", "r²SCAN+rVV10": -0.76, "CCSD(T) on a cluster": -0.79, "HSE06-D3(BJ)": -1.0, "rev-vdW-DF2": -0.66, "RPBE": -0.26, "ωB97M-V on a cluster": -0.88}, {"member": "none", "note": "Its own record lists a doubt.", "r²SCAN+rVV10": -0.96, "HSE06-D3(BJ)": -1.21, "rev-vdW-DF2": -0.81, "RPBE": -0.36}], "agreement": {"margin": 0.03, "all methods but CCSD(T) on a cluster and RPBE and ωB97M-V on a cluster": {"on_each_member's_sign": {"agree": 2, "disagree": 0}, "on_each_pair's_order": {"agree": 1, "disagree": 0}}, "all methods": {"on_each_member's_sign": {"agree": 2, "disagree": 0}, "on_each_pair's_order": {"agree": 1, "disagree": 0}}, "HSE06-D3(BJ) against r²SCAN+rVV10": {"on_each_member's_sign": {"agree": 2, "disagree": 0}, "on_each_pair's_order": {"agree": 1, "disagree": 0}, "mean_difference": -0.245, "mean_absolute_difference_as_percent_of_the_mean_size": 28.5, "mean_absolute_difference_in_changes_between_members_as_percent_of_their_mean_size": 5.0}, "rev-vdW-DF2 against r²SCAN+rVV10": {"on_each_member's_sign": {"agree": 2, "disagree": 0}, "on_each_pair's_order": {"agree": 1, "disagree": 0}, "mean_difference": 0.125, "mean_absolute_difference_as_percent_of_the_mean_size": 14.5, "mean_absolute_difference_in_changes_between_members_as_percent_of_their_mean_size": 25.0}, "RPBE against r²SCAN+rVV10": {"on_each_member's_sign": {"agree": 2, "disagree": 0}, "on_each_pair's_order": {"agree": 1, "disagree": 0}, "mean_difference": 0.55, "mean_absolute_difference_as_percent_of_the_mean_size": 64.0, "mean_absolute_difference_in_changes_between_members_as_percent_of_their_mean_size": 50.0}}}, {"quantity": "the reaction energy, in eV", "methods_and_checks": [{"for": ["H"], "about": "Plane-wave PAW DFT on slabs in the DFT code, with no zero-point terms. A learned potential proposed the structures, r²SCAN+rVV10 converged them, and any other method is a single point on those. This sort of step missed our check against measurements. Against 3 measured activation energies of hydrides' and HCl's sticking on Si(001) and Ge(001), with zero-point terms added and the lowest of our mechanisms for each, r²SCAN+rVV10 was off by 0.33 eV on average (98% of their mean size), and too low in each. On the same structures the error was 0.26 eV (77%) in HSE06-D3(BJ), 0.21 eV (62%) in rev-vdW-DF2, 0.19 eV (57%) in RPBE. An apparent activation energy of sticking is only a rough measure of the saddle's energy from the gas. RPBE has no dispersion term, so can put a state that dispersion binds, as it does a large adsorbed molecule, far too high. The methods' agreement is therefore also counted without it. A value “on a cluster” is a hybrid's on the slab, corrected to the named method on a cluster that is cut from it, and so isn't independent of that hybrid's."}, {"for": ["none"], "about": "Plane-wave PAW DFT on slabs in the DFT code, with no zero-point terms. A learned potential proposed the structures, r²SCAN+rVV10 converged them, and any other method is a single point on those. This sort of step missed our check against measurements. Against 3 measured activation energies of hydrides' and HCl's sticking on Si(001) and Ge(001), with zero-point terms added and the lowest of our mechanisms for each, r²SCAN+rVV10 was off by 0.33 eV on average (98% of their mean size), and too low in each. On the same structures the error was 0.26 eV (77%) in HSE06-D3(BJ), 0.21 eV (62%) in rev-vdW-DF2, 0.19 eV (57%) in RPBE. An apparent activation energy of sticking is only a rough measure of the saddle's energy from the gas. RPBE has no dispersion term, so can put a state that dispersion binds, as it does a large adsorbed molecule, far too high. The methods' agreement is therefore also counted without it."}], "members": [{"member": "H", "r²SCAN+rVV10": -2.78, "CCSD(T) on a cluster": -2.83, "HSE06-D3(BJ)": -2.91, "rev-vdW-DF2": -2.54, "RPBE": -2.13, "ωB97M-V on a cluster": -2.87}, {"member": "none", "note": "Its own record lists a doubt.", "r²SCAN+rVV10": -2.68, "HSE06-D3(BJ)": -2.8, "rev-vdW-DF2": -2.43, "RPBE": -1.98}], "agreement": {"margin": 0.03, "all methods but CCSD(T) on a cluster and RPBE and ωB97M-V on a cluster": {"on_each_member's_sign": {"agree": 2, "disagree": 0}, "on_each_pair's_order": {"agree": 1, "disagree": 0}}, "all methods": {"on_each_member's_sign": {"agree": 2, "disagree": 0}, "on_each_pair's_order": {"agree": 1, "disagree": 0}}, "HSE06-D3(BJ) against r²SCAN+rVV10": {"on_each_member's_sign": {"agree": 2, "disagree": 0}, "on_each_pair's_order": {"agree": 1, "disagree": 0}, "mean_difference": -0.125, "mean_absolute_difference_as_percent_of_the_mean_size": 4.6, "mean_absolute_difference_in_changes_between_members_as_percent_of_their_mean_size": 10.0}, "rev-vdW-DF2 against r²SCAN+rVV10": {"on_each_member's_sign": {"agree": 2, "disagree": 0}, "on_each_pair's_order": {"agree": 1, "disagree": 0}, "mean_difference": 0.245, "mean_absolute_difference_as_percent_of_the_mean_size": 9.0, "mean_absolute_difference_in_changes_between_members_as_percent_of_their_mean_size": 10.0}, "RPBE against r²SCAN+rVV10": {"on_each_member's_sign": {"agree": 2, "disagree": 0}, "on_each_pair's_order": {"agree": 1, "disagree": 0}, "mean_difference": 0.675, "mean_absolute_difference_as_percent_of_the_mean_size": 24.7, "mean_absolute_difference_in_changes_between_members_as_percent_of_their_mean_size": 50.0}}}]}